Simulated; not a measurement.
{"material": "amorphous Ta₅₉Nb₄₁ oxide", "family": "amorphous high-κ oxides", "design": {"base": "Ta", "second": "Nb", "second_percent": 41, "third": null, "third_percent": 0, "fourth": null, "fourth_percent": 0, "nitrogen": 0}, "nominal_atomic_percent": {"Nb": 11.71, "O": 71.43, "Ta": 16.86}, "method": "One cell of this glass, which learned potentials quenched from the melt and DFT then relaxed. One cell's values scatter about the glass's. Springs kept the hot anions from pairing. So fast a quench leaves more disorder than a real glass has, and the composition may really crystallise or unmix. VASP then calculated the cells in r²SCAN+rVV10 at one k-point, without spin. A cell counts as relaxed if no force is over 0.15 eV/Å. A learned potential proposes how the ions follow a strain or a field, and directions in which it slides are pinned. That can leave one cell's modulus a fifth too high. The moduli are Voigt's averages, an upper bound. Neighbours are counted within 1.32 times the cation's usual distance to its three nearest anions, and their means are over the cations. The mean bond length averages each kind of bond's median. The formation energy is from the elements' crystals and molecules, whose runs had their own cutoff and k-meshes, with no correction. The electrons' responses are plain r²SCAN's. The spectrum is of independent electrons on a finer mesh, with the empty bands raised by HSE06's shift. Tauc's line is fitted where α is 30,000 to 200,000 per cm, and no gap is given where it ends well below the cells' lowest transitions. The index is at 633 nm, from ε∞ in a finite field, with that spectrum's dispersion.", "check_against_measurements": {"summary": "Against measurements on dense films and bulk glasses of oxides and oxynitrides, this method's mean error, and its root-mean-square error in a change, were: density 1% low and 5% (45 cases); Young's modulus 18% low and 21% (29 cases); index 1% high and 3% (34 cases); dielectric constant κ 3% low and 37% (76 cases); Tauc gap 13% low and 23% (31 cases, and 1 with no value). Over amorphous materials of all sorts, they were 1% high and 2% for 50 bond lengths, and 1% high and 13% for 53 coordination numbers. No formation energy or thermal conductivity was compared.", "properties": {"density": {"bar": "met", "least_change_taken_as_resolved": "12%"}, "Young's modulus": {"bar": "missed, with an error in a change of 21% (23% among films), against a bar of 11% and 64% for predicting no change", "least_change_taken_as_resolved": "26%"}, "refractive index": {"bar": "missed, with an error in a change of 4.1% among films, against a bar of 3.5% and 19% for predicting no change", "least_change_taken_as_resolved": "7%"}, "dielectric constant κ": {"bar": "missed, with an error in a change of 37% (45% among films), against a bar of 15% and 90% for predicting no change", "least_change_taken_as_resolved": "57%"}, "Tauc gap": {"bar": "missed, with an error in a change of 23%, against a bar of 9% and 39% for predicting no change", "least_change_taken_as_resolved": "26%"}, "mean bond length": {"bar": "missed, with an error in a change of 2.7% among films, against a bar of 2% and 22% for predicting no change", "least_change_taken_as_resolved": "4%"}, "mean coordination number": {"bar": "missed, with an error in a change of 13% (15% among films), against a bar of 10% and 69% for predicting no change", "least_change_taken_as_resolved": "17%"}}}, "atoms_in_the_cell": {"Nb": 12, "O": 70, "Ta": 16}, "density_g_per_cm3": 5.76, "youngs_modulus_gpa": 67.742, "mean_coordination": 5.393, "mean_bond_length_angstrom": 1.938, "formation_energy_ev_per_atom": -2.929, "static_dielectric_constant": 20.657, "refractive_index": 2.084, "tauc_gap_ev": 4.348, "bulk_modulus_gpa": 43.724, "shear_modulus_gpa": 27.276, "electronic_dielectric_constant": 4.144, "hse06_gap_between_levels_at_gamma_ev": 4.46, "failures": [], "structure_from_the_learned_potential": {"cubic_cell_side_angstrom": 11.454, "positions_angstrom": {"Nb": [[7.379, 2.47, 2.623], [1.62, 9.222, 4.864], [9.706, 8.207, 10.933], [1.908, 2.909, 8.095], [7.701, 9.168, 7.439], [0.719, 3.607, 4.507], [4.976, 4.755, 11.064], [7.717, 5.801, 1.271], [10.789, 1.199, 2.214], [3.07, 5.866, 3.988], [2.522, 11.007, 1.603], [9.931, 6.054, 4.017]], "O": [[9.461, 1.599, 6.862], [10.371, 11.262, 3.487], [4.992, 2.742, 10.769], [4.714, 0.189, 5.789], [8.031, 5.686, 4.59], [6.841, 9.873, 0.581], [10.302, 5.241, 8.068], [0.904, 7.198, 7.949], [1.99, 2.37, 9.898], [2.997, 1.534, 0.788], [3.385, 0.422, 3.152], [4.289, 10.983, 0.404], [11.307, 9.405, 5.298], [2.318, 6.943, 10.825], [6.363, 8.216, 4.301], [8.417, 6.898, 11.283], [4.504, 2.571, 5.052], [2.94, 5.606, 5.951], [9.253, 2.38, 2.615], [3.214, 4.234, 0.493], [10.904, 7.068, 9.926], [8.318, 3.445, 8.024], [7.159, 1.351, 0.995], [8.6, 9.665, 5.677], [5.801, 9.36, 6.706], [6.226, 0.307, 10.465], [9.345, 8.43, 8.221], [2.652, 6.601, 2.271], [2.419, 4.109, 3.706], [4.897, 5.987, 4.091], [3.856, 7.54, 7.812], [2.364, 9.289, 0.829], [10.588, 8.488, 0.911], [5.249, 2.014, 2.248], [0.313, 1.981, 3.834], [9.608, 0.466, 0.883], [0.183, 5.358, 3.729], [4.675, 5.411, 9.395], [9.324, 5.536, 2.213], [6.848, 4.716, 11.33], [4.631, 8.649, 2.094], [0.367, 2.649, 1.318], [4.284, 10.345, 8.966], [2.098, 4.928, 8.534], [2.094, 7.49, 4.623], [9.065, 9.986, 10.5], [7.418, 7.403, 6.657], [7.753, 11.065, 7.677], [5.568, 5.567, 6.599], [4.813, 6.215, 0.739], [1.369, 3.311, 6.177], [6.752, 9.079, 9.195], [5.866, 10.812, 3.286], [7.008, 4.248, 2.427], [0.747, 4.587, 10.838], [6.144, 1.841, 7.642], [0.803, 0.11, 1.377], [2.776, 1.321, 7.484], [10.026, 7.831, 3.546], [6.881, 1.712, 4.217], [10.293, 4.033, 5.398], [10.293, 6.804, 5.844], [3.845, 3.553, 7.578], [8.282, 9.67, 2.841], [2.728, 9.847, 6.285], [6.992, 7.253, 2.039], [1.862, 9.995, 3.263], [8.583, 1.199, 9.808], [11.448, 2.814, 8.244], [4.581, 8.353, 10.872]], "Ta": [[6.432, 9.134, 2.6], [1.123, 6.067, 9.798], [10.557, 7.032, 7.642], [7.986, 1.459, 8.032], [5.107, 1.305, 0.44], [9.631, 9.647, 4.156], [10.004, 3.477, 7.21], [8.164, 0.007, 11.238], [1.84, 3.045, 0.205], [3.948, 5.57, 7.511], [5.552, 9.824, 10.455], [6.539, 6.565, 5.21], [4.977, 0.902, 3.985], [3.456, 7.681, 0.919], [4.492, 1.852, 6.755], [4.144, 9.336, 7.423]]}}, "structure_relaxed_by_dft": {"cubic_cell_side_angstrom": 11.393, "positions_angstrom": {"Nb": [[7.273, 2.423, 2.689], [1.534, 9.108, 4.785], [9.602, 8.179, 10.877], [1.887, 2.924, 8.134], [7.721, 9.176, 7.365], [0.668, 3.579, 4.491], [4.96, 4.739, 10.979], [7.616, 5.727, 1.222], [10.712, 1.203, 2.221], [3.062, 5.78, 3.966], [2.462, 10.89, 1.585], [9.825, 5.906, 3.988]], "O": [[9.558, 1.625, 6.81], [10.395, 11.145, 3.43], [4.945, 2.726, 10.747], [4.643, 0.122, 5.939], [7.949, 5.535, 4.584], [6.758, 9.822, 0.541], [10.556, 5.232, 8.069], [0.996, 7.273, 7.888], [2.122, 2.412, 9.929], [2.991, 1.524, 0.881], [3.33, 0.263, 3.193], [4.214, 10.908, 0.341], [11.168, 9.24, 5.284], [2.307, 6.837, 10.762], [6.346, 8.115, 4.256], [8.342, 6.824, 11.18], [4.398, 2.485, 5.063], [2.874, 5.533, 5.924], [9.153, 2.322, 2.693], [3.24, 4.244, 0.588], [10.846, 7.113, 9.85], [8.477, 3.51, 7.98], [7.073, 1.307, 1.049], [8.522, 9.679, 5.584], [5.909, 9.351, 6.537], [6.171, 0.33, 10.397], [9.372, 8.45, 8.106], [2.69, 6.523, 2.23], [2.395, 4.0, 3.745], [4.874, 5.907, 4.1], [3.898, 7.703, 7.514], [2.31, 9.193, 0.742], [10.45, 8.42, 0.95], [5.181, 1.902, 2.338], [0.289, 1.927, 3.889], [9.546, 0.517, 0.872], [0.144, 5.248, 3.575], [4.609, 5.466, 9.336], [9.201, 5.408, 2.156], [6.828, 4.609, 11.195], [4.595, 8.639, 2.038], [0.376, 2.672, 1.416], [4.306, 10.375, 8.802], [2.095, 4.95, 8.499], [2.073, 7.388, 4.569], [9.015, 9.969, 10.442], [7.472, 7.349, 6.628], [7.823, 11.073, 7.658], [5.504, 5.568, 6.62], [4.914, 6.197, 0.722], [1.056, 3.379, 6.31], [6.745, 9.067, 9.102], [5.821, 10.667, 3.418], [6.864, 4.183, 2.393], [0.74, 4.536, 10.834], [6.211, 1.933, 7.566], [0.783, 0.127, 1.318], [2.735, 1.356, 7.486], [9.796, 7.71, 3.543], [6.79, 1.666, 4.294], [10.174, 4.049, 5.295], [10.326, 6.669, 5.773], [3.825, 3.592, 7.55], [8.23, 9.714, 2.731], [2.632, 9.873, 6.101], [7.01, 7.238, 2.02], [1.708, 9.835, 3.147], [8.538, 1.272, 9.782], [0.011, 2.724, 8.445], [4.527, 8.292, 10.725]], "Ta": [[6.417, 9.049, 2.566], [1.048, 6.008, 9.757], [10.608, 7.048, 7.55], [8.043, 1.539, 7.972], [5.046, 1.277, 0.473], [9.555, 9.562, 4.076], [10.164, 3.462, 7.169], [8.094, 0.044, 11.174], [1.862, 3.061, 0.295], [3.861, 5.74, 7.492], [5.495, 9.781, 10.333], [6.521, 6.504, 5.241], [4.905, 0.798, 4.046], [3.447, 7.633, 0.877], [4.475, 1.925, 6.81], [4.205, 9.563, 7.144]]}}, "run_times": ["melt and quench on the learned potential PET-MAD-S 1.6, 6 runs (98 atoms): 3,886 to 10,199 s each on 4 vCPUs (AMD EPYC, Intel Xeon).", "r²SCAN+rVV10 relaxation in VASP, 6 runs (98 atoms): 433 to 1,427 s each on 16 vCPUs (AMD EPYC, Intel Xeon).", "r²SCAN response to a field in VASP, 4 runs (98 atoms): 1,511 to 2,374 s each on 16 vCPUs (AMD EPYC, Intel Xeon).", "r²SCAN+rVV10 force constants in VASP, 4 runs (98 atoms): 533 to 854 s each on 16 vCPUs (AMD EPYC, Intel Xeon).", "r²SCAN+rVV10 elastic constants in VASP, 6 runs (98 atoms): 899 to 1,045 s each on 16 vCPUs (AMD EPYC, Intel Xeon).", "HSE06 levels in VASP, 4 runs (98 atoms): 208 to 426 s each on 16 vCPUs (AMD EPYC, Intel Xeon).", "r²SCAN optical spectrum in VASP, 4 runs (98 atoms): 503 to 952 s each on 16 vCPUs (AMD EPYC, Intel Xeon).", "r²SCAN response to a field in VASP (again, by damped steps, as the Born charges had missed their sum rule), 2 runs (98 atoms): 3,010 to 3,708 s each on 16 vCPUs (Intel Xeon)."]}